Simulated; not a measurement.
{"series": "Wet etching of SiH(GeH₃)(OH)–GeH₃, with 3 further water molecules", "what_changes": "the etchant", "about": "These values are gathered from the members' own records, and the series may have further members that aren't given here. A pair of members is compared in the methods that have both. The methods disagree on it if two put it in opposite orders, each by more than any stated margin, and it's otherwise too close to tell if one is within that margin. Signs are counted likewise. A percentage is null where the mean size is within the margin. Agreement between methods doesn't show that they're right.", "quantities": [{"quantity": "the free-energy barrier at 25 °C, in kJ/mol, as the largest rise from the separate reactants, their complex or an intermediate", "methods_and_checks": ["Each cluster is a free molecule, whose name gives the bond that breaks after a dash, or as atoms 1 and 2 of its SMILES, and one step's rate isn't a film's etch rate. The functionals' values are def2-TZVPD single points by PySCF 2.15.1, in SMD water unless another continuum is named, on B3LYP-D4's structures, which a learned potential proposed, and with B3LYP-D4's vibrations. Any CCSD(T) is Psi4 1.11's DLPNO, with MP2's correction to the basis limit and ωB97M-V's solvation. The separate reactants are the cluster alone, and the etchant with its waters, each at 1 mol/L but for water, which is pure. Every method's barrier is along the path whose top is the lowest found by ωB97M-V, though it may start from a minimum beside that path, and every method's highest free energy is on that same path, which needn't be the lowest by the other methods. These calculations missed their check against measurements. ωB97M-V's barriers are 13 kJ/mol (17%) off on average for molecules in water, and order 49 of 53 clearly different pairs rightly, but its differences are about as far off as the measured ones are large. Against films' etch rates it's 27 kJ/mol (30%) off for Si, Ge and their compounds, and 44 (54%) too low for metals' oxides. It orders only 24 of 35 clear pairs of films rightly, and wrongly makes nitride faster than silica in dilute HF, and Ge slower than Si in H₂O₂.", {"for": ["OH⁻", "H₃O⁺ (hydrolysis)", "water, helped by H₃PO₄", "water, helped by NH₃", "OH⁻ with N(CH₃)₄⁺"], "about": "Water's own path also runs in such a bath, so a barrier above water's doesn't mean that this etchant slows the step."}, {"for": ["H₃O⁺ (hydrolysis)"], "about": "H₃O⁺ has to stay beside the bond, and one of its own few waters attacks, so its barrier is probably higher than in a bath. "}, {"for": ["HF with H₃O⁺", "F⁻ with NH₄⁺", "HF₂⁻ with NH₄⁺", "OH⁻ with N(CH₃)₄⁺", "H₂O₂ with HF, as an oxidant", "H₂O₂ with F⁻, as an oxidant", "H₂O₂ with NH₃, as an oxidant", "H₂O₂ with HCl, as an oxidant", "peracetic acid with HF, as an oxidant", "H₂SO₅, as an oxidant"], "about": "The etchant's parts start together, and the cost of bringing them together from a dilute bath is left out."}, {"for": ["H₂O₂, as an oxidant", "HO₂⁻, as an oxidant", "peracetic acid, as an oxidant", "H₂O₂ with HF, as an oxidant", "H₂O₂ with F⁻, as an oxidant", "H₂O₂ with NH₃, as an oxidant", "H₂O₂ with HCl, as an oxidant", "peracetic acid with HF, as an oxidant", "H₂SO₅, as an oxidant"], "about": "In our oxidations by peroxides, ωB97M-V is on average 14 kJ/mol (about 12% of the barrier) above CCSD(T) at 100 highest saddles whose O–O is over 1.7 Å, by up to 49, but on average level with it at 292 shorter ones. So a barrier with a long O–O is probably too high, and its choice between two mechanisms with unlike O–O lengths is unreliable."}, {"for": ["H₂O₂, as an oxidant", "HO₂⁻, as an oxidant", "peracetic acid, as an oxidant", "H₂O₂ with HF, as an oxidant", "H₂O₂ with F⁻, as an oxidant", "H₂O₂ with NH₃, as an oxidant", "H₂O₂ with HCl, as an oxidant", "peracetic acid with HF, as an oxidant", "H₂SO₅, as an oxidant", "ClO⁻, as an oxidant"], "about": "The products' complex is the lowest oxidised form that was found, which may lie further steps beyond the last saddle."}, {"for": ["ClO⁻, as an oxidant"], "about": "The search sought only the transfer of the oxidant's O, and not of its Cl, which may be much faster."}], "members": [{"member": "water", "note": "Direct.", "ωB97M-V": 83.0, "PBE0-D3(BJ)": 81.9, "r²SCAN-D4": 77.9, "LC-ωPBE-D3(BJ)": 98.1, "CCSD(T)": 94.6, "ωB97M-V in C-PCM": 91.6}, {"member": "OH⁻", "note": "Associative.", "ωB97M-V": 51.8, "PBE0-D3(BJ)": 59.0, "r²SCAN-D4": 53.6, "LC-ωPBE-D3(BJ)": 55.3, "CCSD(T)": 62.5, "ωB97M-V in C-PCM": 49.3}, {"member": "H₃O⁺ (hydrolysis)", "note": "Direct.", "PBE0-D3(BJ)": 135.6, "r²SCAN-D4": 132.7, "LC-ωPBE-D3(BJ)": 151.7, "ωB97M-V in C-PCM": 162.0}, {"member": "HF", "note": "Associative. Its record lists a doubt.", "ωB97M-V": 64.8, "PBE0-D3(BJ)": 70.9, "r²SCAN-D4": 66.6, "LC-ωPBE-D3(BJ)": 85.9, "ωB97M-V in C-PCM": 79.8}, {"member": "F⁻", "note": "Associative.", "ωB97M-V": 37.3, "PBE0-D3(BJ)": 43.4, "r²SCAN-D4": 36.4, "LC-ωPBE-D3(BJ)": 61.2, "ωB97M-V in C-PCM": 32.2}, {"member": "HF₂⁻", "note": "Associative. Its record lists a doubt.", "ωB97M-V": 56.8, "PBE0-D3(BJ)": 65.9, "r²SCAN-D4": 51.2, "LC-ωPBE-D3(BJ)": 85.0, "ωB97M-V in C-PCM": 56.3}, {"member": "HF with H₃O⁺", "note": "Associative. Its zero leaves out the coming together of HF and H₃O⁺ from a dilute bath, whose free energy is +21 kJ/mol by ωB97M-V at 1 mol/L, from three waters round each.", "ωB97M-V": 90.5, "PBE0-D3(BJ)": 97.8, "r²SCAN-D4": 93.5, "LC-ωPBE-D3(BJ)": 110.3, "ωB97M-V in C-PCM": 117.0}, {"member": "F⁻ with NH₄⁺", "note": "Associative. Its zero leaves out the coming together of F⁻ and NH₄⁺ from a dilute bath, whose free energy is −6 kJ/mol by ωB97M-V at 1 mol/L, from three waters round each.", "ωB97M-V": 52.4, "PBE0-D3(BJ)": 60.9, "r²SCAN-D4": 58.8, "LC-ωPBE-D3(BJ)": 80.3, "ωB97M-V in C-PCM": 49.2}, {"member": "HF₂⁻ with NH₄⁺", "note": "Associative. Its zero leaves out the coming together of HF₂⁻ and NH₄⁺ from a dilute bath, whose free energy is +11 kJ/mol by ωB97M-V at 1 mol/L, from three waters round each.", "ωB97M-V": 56.7, "PBE0-D3(BJ)": 59.2, "r²SCAN-D4": 52.5, "LC-ωPBE-D3(BJ)": 74.0, "ωB97M-V in C-PCM": 67.4}, {"member": "water, helped by H₃PO₄", "note": "Direct.", "ωB97M-V": 97.2, "PBE0-D3(BJ)": 92.5, "r²SCAN-D4": 90.7, "LC-ωPBE-D3(BJ)": 109.7, "ωB97M-V in C-PCM": 101.6}, {"member": "water, helped by NH₃", "note": "Associative.", "ωB97M-V": 49.8, "r²SCAN-D4": 38.7, "LC-ωPBE-D3(BJ)": 54.8, "ωB97M-V in C-PCM": 47.9}, {"member": "OH⁻ with N(CH₃)₄⁺", "note": "Associative. Its zero leaves out the coming together of C₄H₁₂N⁺ and OH⁻ from a dilute bath, whose free energy is +6 kJ/mol by ωB97M-V at 1 mol/L, from three waters round each.", "ωB97M-V": 59.5, "PBE0-D3(BJ)": 65.0, "r²SCAN-D4": 57.4, "LC-ωPBE-D3(BJ)": 64.3, "ωB97M-V in C-PCM": 47.7}, {"member": "NH₂O⁻", "note": "Associative.", "ωB97M-V": 37.2, "PBE0-D3(BJ)": 42.8, "r²SCAN-D4": 36.8, "LC-ωPBE-D3(BJ)": 40.3, "ωB97M-V in C-PCM": 37.9}, {"member": "H₂O₂, as an oxidant", "note": "Oxidation in several steps.", "ωB97M-V": 91.5, "PBE0-D3(BJ)": 77.8, "r²SCAN-D4": 61.1, "LC-ωPBE-D3(BJ)": 109.6, "ωB97M-V in C-PCM": 88.1}, {"member": "HO₂⁻, as an oxidant", "note": "Oxidation in several steps.", "ωB97M-V": 32.7, "PBE0-D3(BJ)": 42.3, "r²SCAN-D4": 37.6, "LC-ωPBE-D3(BJ)": 55.9, "ωB97M-V in C-PCM": 35.8}, {"member": "peracetic acid, as an oxidant", "note": "Oxidation in several steps.", "ωB97M-V": 77.6, "PBE0-D3(BJ)": 70.7, "r²SCAN-D4": 58.1, "LC-ωPBE-D3(BJ)": 97.3, "ωB97M-V in C-PCM": 85.5}, {"member": "H₂O₂ with HF, as an oxidant", "note": "Oxidation in several steps. Its zero leaves out the coming together of HF and H₂O₂ from a dilute bath, whose free energy is +10 kJ/mol by ωB97M-V at 1 mol/L, from three waters round each.", "ωB97M-V": 86.3, "PBE0-D3(BJ)": 77.5, "r²SCAN-D4": 57.8, "LC-ωPBE-D3(BJ)": 105.7, "ωB97M-V in C-PCM": 80.6}, {"member": "H₂O₂ with F⁻, as an oxidant", "note": "Oxidation in several steps. Its zero leaves out the coming together of F⁻ and H₂O₂ from a dilute bath, whose free energy is −6 kJ/mol by ωB97M-V at 1 mol/L, from three waters round each.", "ωB97M-V": 84.4, "PBE0-D3(BJ)": 73.8, "r²SCAN-D4": 63.5, "LC-ωPBE-D3(BJ)": 108.0, "ωB97M-V in C-PCM": 70.2}, {"member": "H₂O₂ with NH₃, as an oxidant", "note": "Oxidation in several steps. Its zero leaves out the coming together of NH₃ and H₂O₂ from a dilute bath, whose free energy is +3 kJ/mol by ωB97M-V at 1 mol/L, from three waters round each.", "ωB97M-V": 47.1, "PBE0-D3(BJ)": 38.3, "r²SCAN-D4": 30.6, "LC-ωPBE-D3(BJ)": 67.6, "ωB97M-V in C-PCM": 49.1}, {"member": "H₂O₂ with HCl, as an oxidant", "note": "Oxidation in several steps. Its zero leaves out the coming together of Cl⁻, H₃O⁺ and H₂O₂ from a dilute bath, whose free energy is +42 kJ/mol by ωB97M-V at 1 mol/L, from three waters round each.", "ωB97M-V": 93.3, "PBE0-D3(BJ)": 81.4, "r²SCAN-D4": 53.8, "LC-ωPBE-D3(BJ)": 111.6, "ωB97M-V in C-PCM": 92.5}, {"member": "peracetic acid with HF, as an oxidant", "note": "Oxidation in several steps. Its zero leaves out the coming together of C₂H₄O₃ and HF from a dilute bath, whose free energy is +7 kJ/mol by ωB97M-V at 1 mol/L, from three waters round each.", "ωB97M-V": 81.4, "PBE0-D3(BJ)": 69.6, "r²SCAN-D4": 60.6, "LC-ωPBE-D3(BJ)": 95.1, "ωB97M-V in C-PCM": 82.4}, {"member": "H₂SO₅, as an oxidant", "note": "Oxidation in several steps. Its zero leaves out the coming together of HSO₅⁻ and H₃O⁺ from a dilute bath, whose free energy is +20 kJ/mol by ωB97M-V at 1 mol/L, from three waters round each.", "ωB97M-V": 93.2, "PBE0-D3(BJ)": 78.2, "r²SCAN-D4": 67.4, "LC-ωPBE-D3(BJ)": 109.7, "ωB97M-V in C-PCM": 103.8}, {"member": "ClO⁻, as an oxidant", "note": "Oxidation in one step.", "ωB97M-V": 39.4, "r²SCAN-D4": 38.7, "LC-ωPBE-D3(BJ)": 47.3, "ωB97M-V in C-PCM": 36.6}]}, {"quantity": "the path's highest free energy above the separate reactants at 25 °C, in kJ/mol", "methods_and_checks": ["Each cluster is a free molecule, whose name gives the bond that breaks after a dash, or as atoms 1 and 2 of its SMILES, and one step's rate isn't a film's etch rate. The functionals' values are def2-TZVPD single points by PySCF 2.15.1, in SMD water unless another continuum is named, on B3LYP-D4's structures, which a learned potential proposed, and with B3LYP-D4's vibrations. Any CCSD(T) is Psi4 1.11's DLPNO, with MP2's correction to the basis limit and ωB97M-V's solvation. The separate reactants are the cluster alone, and the etchant with its waters, each at 1 mol/L but for water, which is pure. Every method's barrier is along the path whose top is the lowest found by ωB97M-V, though it may start from a minimum beside that path, and every method's highest free energy is on that same path, which needn't be the lowest by the other methods. These calculations missed their check against measurements. ωB97M-V's barriers are 13 kJ/mol (17%) off on average for molecules in water, and order 49 of 53 clearly different pairs rightly, but its differences are about as far off as the measured ones are large. Against films' etch rates it's 27 kJ/mol (30%) off for Si, Ge and their compounds, and 44 (54%) too low for metals' oxides. It orders only 24 of 35 clear pairs of films rightly, and wrongly makes nitride faster than silica in dilute HF, and Ge slower than Si in H₂O₂.", {"for": ["OH⁻", "H₃O⁺ (hydrolysis)", "water, helped by H₃PO₄", "water, helped by NH₃", "OH⁻ with N(CH₃)₄⁺"], "about": "Water's own path also runs in such a bath, so a barrier above water's doesn't mean that this etchant slows the step."}, {"for": ["H₃O⁺ (hydrolysis)"], "about": "H₃O⁺ has to stay beside the bond, and one of its own few waters attacks, so its barrier is probably higher than in a bath. "}, {"for": ["HF with H₃O⁺", "F⁻ with NH₄⁺", "HF₂⁻ with NH₄⁺", "OH⁻ with N(CH₃)₄⁺", "H₂O₂ with HF, as an oxidant", "H₂O₂ with F⁻, as an oxidant", "H₂O₂ with NH₃, as an oxidant", "H₂O₂ with HCl, as an oxidant", "peracetic acid with HF, as an oxidant", "H₂SO₅, as an oxidant"], "about": "The etchant's parts start together, and the cost of bringing them together from a dilute bath is left out."}, {"for": ["H₂O₂, as an oxidant", "HO₂⁻, as an oxidant", "peracetic acid, as an oxidant", "H₂O₂ with HF, as an oxidant", "H₂O₂ with F⁻, as an oxidant", "H₂O₂ with NH₃, as an oxidant", "H₂O₂ with HCl, as an oxidant", "peracetic acid with HF, as an oxidant", "H₂SO₅, as an oxidant"], "about": "In our oxidations by peroxides, ωB97M-V is on average 14 kJ/mol (about 12% of the barrier) above CCSD(T) at 100 highest saddles whose O–O is over 1.7 Å, by up to 49, but on average level with it at 292 shorter ones. So a barrier with a long O–O is probably too high, and its choice between two mechanisms with unlike O–O lengths is unreliable."}, {"for": ["H₂O₂, as an oxidant", "HO₂⁻, as an oxidant", "peracetic acid, as an oxidant", "H₂O₂ with HF, as an oxidant", "H₂O₂ with F⁻, as an oxidant", "H₂O₂ with NH₃, as an oxidant", "H₂O₂ with HCl, as an oxidant", "peracetic acid with HF, as an oxidant", "H₂SO₅, as an oxidant", "ClO⁻, as an oxidant"], "about": "The products' complex is the lowest oxidised form that was found, which may lie further steps beyond the last saddle."}, {"for": ["ClO⁻, as an oxidant"], "about": "The search sought only the transfer of the oxidant's O, and not of its Cl, which may be much faster."}], "members": [{"member": "water", "ωB97M-V": 83.0, "PBE0-D3(BJ)": 81.9, "r²SCAN-D4": 77.9, "LC-ωPBE-D3(BJ)": 98.1, "CCSD(T)": 94.6, "ωB97M-V in C-PCM": 91.6}, {"member": "OH⁻", "ωB97M-V": 37.3, "PBE0-D3(BJ)": 42.6, "r²SCAN-D4": 34.8, "LC-ωPBE-D3(BJ)": 44.9, "CCSD(T)": 43.4, "ωB97M-V in C-PCM": 31.9}, {"member": "H₃O⁺ (hydrolysis)", "PBE0-D3(BJ)": 135.6, "r²SCAN-D4": 132.7, "LC-ωPBE-D3(BJ)": 151.7, "ωB97M-V in C-PCM": 162.0}, {"member": "HF", "ωB97M-V": 64.8, "PBE0-D3(BJ)": 70.9, "r²SCAN-D4": 66.6, "LC-ωPBE-D3(BJ)": 85.9, "ωB97M-V in C-PCM": 79.8}, {"member": "F⁻", "ωB97M-V": 37.3, "PBE0-D3(BJ)": 43.4, "r²SCAN-D4": 36.4, "LC-ωPBE-D3(BJ)": 61.2, "ωB97M-V in C-PCM": 32.2}, {"member": "HF₂⁻", "ωB97M-V": 56.8, "PBE0-D3(BJ)": 65.9, "r²SCAN-D4": 51.2, "LC-ωPBE-D3(BJ)": 85.0, "ωB97M-V in C-PCM": 56.3}, {"member": "HF with H₃O⁺", "ωB97M-V": 90.5, "PBE0-D3(BJ)": 97.8, "r²SCAN-D4": 93.5, "LC-ωPBE-D3(BJ)": 110.3, "ωB97M-V in C-PCM": 117.0}, {"member": "F⁻ with NH₄⁺", "ωB97M-V": 52.4, "PBE0-D3(BJ)": 60.9, "r²SCAN-D4": 58.8, "LC-ωPBE-D3(BJ)": 80.3, "ωB97M-V in C-PCM": 49.2}, {"member": "HF₂⁻ with NH₄⁺", "ωB97M-V": 56.7, "PBE0-D3(BJ)": 59.2, "r²SCAN-D4": 52.5, "LC-ωPBE-D3(BJ)": 74.0, "ωB97M-V in C-PCM": 67.4}, {"member": "water, helped by H₃PO₄", "ωB97M-V": 97.2, "PBE0-D3(BJ)": 92.5, "r²SCAN-D4": 90.7, "LC-ωPBE-D3(BJ)": 109.7, "ωB97M-V in C-PCM": 101.6}, {"member": "water, helped by NH₃", "ωB97M-V": 49.8, "r²SCAN-D4": 38.7, "LC-ωPBE-D3(BJ)": 54.8, "ωB97M-V in C-PCM": 47.9}, {"member": "OH⁻ with N(CH₃)₄⁺", "ωB97M-V": 37.5, "PBE0-D3(BJ)": 40.4, "r²SCAN-D4": 35.1, "LC-ωPBE-D3(BJ)": 43.1, "ωB97M-V in C-PCM": 25.8}, {"member": "NH₂O⁻", "ωB97M-V": 19.6, "PBE0-D3(BJ)": 22.7, "r²SCAN-D4": 16.9, "LC-ωPBE-D3(BJ)": 25.0, "ωB97M-V in C-PCM": 15.7}, {"member": "H₂O₂, as an oxidant", "ωB97M-V": 91.5, "PBE0-D3(BJ)": 77.8, "r²SCAN-D4": 61.1, "LC-ωPBE-D3(BJ)": 109.6, "ωB97M-V in C-PCM": 88.1}, {"member": "HO₂⁻, as an oxidant", "ωB97M-V": 32.3, "PBE0-D3(BJ)": 37.6, "r²SCAN-D4": 30.7, "LC-ωPBE-D3(BJ)": 55.9, "ωB97M-V in C-PCM": 27.7}, {"member": "peracetic acid, as an oxidant", "ωB97M-V": 77.6, "PBE0-D3(BJ)": 70.7, "r²SCAN-D4": 58.1, "LC-ωPBE-D3(BJ)": 97.3, "ωB97M-V in C-PCM": 85.5}, {"member": "H₂O₂ with HF, as an oxidant", "ωB97M-V": 86.3, "PBE0-D3(BJ)": 77.5, "r²SCAN-D4": 57.8, "LC-ωPBE-D3(BJ)": 105.7, "ωB97M-V in C-PCM": 80.6}, {"member": "H₂O₂ with F⁻, as an oxidant", "ωB97M-V": 84.4, "PBE0-D3(BJ)": 73.8, "r²SCAN-D4": 63.5, "LC-ωPBE-D3(BJ)": 108.0, "ωB97M-V in C-PCM": 70.2}, {"member": "H₂O₂ with NH₃, as an oxidant", "ωB97M-V": 47.1, "PBE0-D3(BJ)": 38.3, "r²SCAN-D4": 30.6, "LC-ωPBE-D3(BJ)": 67.6, "ωB97M-V in C-PCM": 49.1}, {"member": "H₂O₂ with HCl, as an oxidant", "ωB97M-V": 93.3, "PBE0-D3(BJ)": 81.4, "r²SCAN-D4": 53.8, "LC-ωPBE-D3(BJ)": 111.6, "ωB97M-V in C-PCM": 92.5}, {"member": "peracetic acid with HF, as an oxidant", "ωB97M-V": 81.4, "PBE0-D3(BJ)": 69.6, "r²SCAN-D4": 60.6, "LC-ωPBE-D3(BJ)": 95.1, "ωB97M-V in C-PCM": 82.4}, {"member": "H₂SO₅, as an oxidant", "ωB97M-V": 93.2, "PBE0-D3(BJ)": 78.2, "r²SCAN-D4": 67.4, "LC-ωPBE-D3(BJ)": 109.7, "ωB97M-V in C-PCM": 103.8}, {"member": "ClO⁻, as an oxidant", "ωB97M-V": 39.4, "r²SCAN-D4": 38.7, "LC-ωPBE-D3(BJ)": 47.3, "ωB97M-V in C-PCM": 36.6}]}, {"quantity": "the free energy of the whole reaction with the neutral reagent, between separate molecules with no explicit water at 25 °C, in kJ/mol", "methods_and_checks": ["Each cluster is a free molecule, whose name gives the bond that breaks after a dash, or as atoms 1 and 2 of its SMILES, and one step's rate isn't a film's etch rate. The functionals' values are def2-TZVPD single points by PySCF 2.15.1, in SMD water unless another continuum is named, on B3LYP-D4's structures, which a learned potential proposed, and with B3LYP-D4's vibrations. Any CCSD(T) is Psi4 1.11's DLPNO, with MP2's correction to the basis limit and ωB97M-V's solvation. The separate reactants are the cluster alone, and the etchant with its waters, each at 1 mol/L but for water, which is pure.", "Against eight measured equilibria, ωB97M-V's net reactions are 28 kJ/mol (109%) too favourable for the four in which HF replaces a borate's OH, and 6 (47%) off on average for the rest.", {"for": ["HF"], "about": "Against the NBS tables (Wagman et al., J. Phys. Chem. Ref. Data 11, Suppl. 2, 1982), ωB97M-V in SMD hydrates a lone HF 14 kJ/mol (43%) too weakly, and a water 4 kJ/mol (16%) too strongly, which by itself makes the side with HF too high."}], "members": [{"member": "water", "ωB97M-V": -95.9, "PBE0-D3(BJ)": -78.6, "r²SCAN-D4": -91.3, "LC-ωPBE-D3(BJ)": -86.8, "CCSD(T)": -90.9, "ωB97M-V in C-PCM": -99.6}, {"member": "HF", "ωB97M-V": -129.8, "PBE0-D3(BJ)": -110.2, "r²SCAN-D4": -126.0, "LC-ωPBE-D3(BJ)": -119.5, "CCSD(T)": -124.3, "ωB97M-V in C-PCM": -130.0}, {"member": "H₂O₂, as an oxidant", "ωB97M-V": -455.6, "PBE0-D3(BJ)": -433.3, "r²SCAN-D4": -444.5, "LC-ωPBE-D3(BJ)": -449.2, "CCSD(T)": -461.8, "ωB97M-V in C-PCM": -452.2}, {"member": "peracetic acid, as an oxidant", "ωB97M-V": -459.0, "PBE0-D3(BJ)": -434.3, "r²SCAN-D4": -438.4, "LC-ωPBE-D3(BJ)": -453.6, "CCSD(T)": -462.4, "ωB97M-V in C-PCM": -453.6}, {"member": "H₂SO₅, as an oxidant", "ωB97M-V": -477.8, "PBE0-D3(BJ)": -455.3, "r²SCAN-D4": -459.1, "LC-ωPBE-D3(BJ)": -474.9, "CCSD(T)": -481.6, "ωB97M-V in C-PCM": -473.4}], "agreement": {"margin": 4.0, "all methods": {"on_each_member's_sign": {"agree": 5, "disagree": 0}, "on_each_pair's_order": {"agree": 9, "disagree": 1}}, "PBE0-D3(BJ) against ωB97M-V": {"on_each_member's_sign": {"agree": 5, "disagree": 0}, "on_each_pair's_order": {"agree": 9, "disagree": 0, "too_close_to_tell": 1}, "mean_difference": 21.3, "mean_absolute_difference_as_percent_of_the_mean_size": 6.6, "mean_absolute_difference_in_changes_between_members_as_percent_of_their_mean_size": 1.6}, "r²SCAN-D4 against ωB97M-V": {"on_each_member's_sign": {"agree": 5, "disagree": 0}, "on_each_pair's_order": {"agree": 9, "disagree": 0, "too_close_to_tell": 1}, "mean_difference": 11.8, "mean_absolute_difference_as_percent_of_the_mean_size": 3.6, "mean_absolute_difference_in_changes_between_members_as_percent_of_their_mean_size": 4.4}, "LC-ωPBE-D3(BJ) against ωB97M-V": {"on_each_member's_sign": {"agree": 5, "disagree": 0}, "on_each_pair's_order": {"agree": 9, "disagree": 0, "too_close_to_tell": 1}, "mean_difference": 6.82, "mean_absolute_difference_as_percent_of_the_mean_size": 2.1, "mean_absolute_difference_in_changes_between_members_as_percent_of_their_mean_size": 1.7}, "CCSD(T) against ωB97M-V": {"on_each_member's_sign": {"agree": 5, "disagree": 0}, "on_each_pair's_order": {"agree": 9, "disagree": 0, "too_close_to_tell": 1}, "mean_difference": -0.58, "mean_absolute_difference_as_percent_of_the_mean_size": 1.5, "mean_absolute_difference_in_changes_between_members_as_percent_of_their_mean_size": 2.9}, "ωB97M-V in C-PCM against ωB97M-V": {"on_each_member's_sign": {"agree": 5, "disagree": 0}, "on_each_pair's_order": {"agree": 9, "disagree": 0, "too_close_to_tell": 1}, "mean_difference": 1.86, "mean_absolute_difference_as_percent_of_the_mean_size": 1.1, "mean_absolute_difference_in_changes_between_members_as_percent_of_their_mean_size": 2.1}}}]}